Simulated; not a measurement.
{"formula": "Ba2ZnTeSe5", "space_group": "Cmc2_1", "property": "Bader charges", "method": {"name": "r²SCAN+rVV10, with Bader's analysis of the density", "program": "our DFT code", "known_error": "In our tests on over 100 crystals, our DFT code's and VASP's mean charges of an element differed by 0.01 e in the median, and by about 0.3 e at most, in perchlorates, where our DFT code's match a calculation with all the electrons."}, "notes": ["Sites are numbered by element in the order of the structure's list, and are given only where an element's atoms differ by 0.05 e or more.", "A Bader charge is not an oxidation state: in a salt it's usually smaller, and in an alloy it also counts how the atoms share the space.", "Our own script averages the atoms' charges, and gives any maximum of the density on a bond between two like atoms of a non-metal or metalloid to those atoms.", "The values leave out spin–orbit coupling.", "The remaining notes are on the crystal's structure and ground state.", "The ground state's two gaps alone don't show whether spin–orbit coupling has inverted the bands.", "With spin–orbit coupling a gap in r²SCAN+rVV10 is usually too narrow, unless the bands are inverted, so it needn't be nearer the real one than the gap without."], "caution": "The crystal's structure or ground state is in some doubt; see the notes after the results.", "structure": {"cell": {"a": 4.24, "b": 18.954, "c": 12.879}, "sites": [["Ba", "4a", 0, 0.1035, 0], ["Ba", "4a", 0, 0.124, 0.3832], ["Zn", "4a", 0, 0.4386, 0.2388], ["Te", "4a", 0, 0.2163, 0.6692], ["Se", "4a", 0, 0.0591, 0.6394], ["Se", "4a", 0, 0.2759, 0.0237], ["Se", "4a", 0, 0.303, 0.3167], ["Se", "4a", 0, 0.355, 0.6891], ["Se", "4a", 0, 0.5003, 0.4005]], "relaxed_in": "r²SCAN+rVV10", "starting_structure": "a calculated one from the Alexandria database"}, "values": {"mean_charges_e": {"Ba": 1.45, "Zn": 0.78, "Te": 0.92, "Se": -0.92}, "charges_of_unlike_sites_e": {"Se1": -0.9, "Se2": -0.78, "Se3": -0.79, "Se4": -0.95, "Se5": -1.17}, "mean_basin_volumes_Å3": {"Ba": 26.8, "Zn": 15.2, "Te": 22.8, "Se": 33.4}}, "ground_state": {"method": "r²SCAN+rVV10", "program": "our DFT code", "energy_above_hull_meV_per_atom": 38, "magnetic_order": "none"}, "notes_on_the_results": {"notes": ["The remaining notes are on the crystal's structure and ground state.", "In r²SCAN+rVV10, a gap as narrow as this crystal's is often half the real one, or less."]}, "run_times": {"this_property": ["Our DFT code, r²SCAN+rVV10 single point with Bader charges (18 atoms, 80 k-points): 42 s on 16 vCPUs (AMD EPYC)."]}}